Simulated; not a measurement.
{"step": "CH2NH* → CH2* + NH*", "face": "NbSi₂(10-12)", "about": "Part of a network of reactions for the thermal atomic layer deposition of NbSi2 on itself. The slab was cut from the crystal at rev-vdW-DF2's lattice (a = 4.810, c = 6.607 Å), and is 7.6 Å thick, with its lowest 52% of atoms held and Si outermost. In rev-vdW-DF2 it had the lowest surface energy, by only 1 to 3%, of 24 endings of 6 low-index faces that aren't polar, each in its smallest cell, at chemical potentials midway between those of the film's equilibria with its two neighbouring solids. In rev-vdW-DF2's tests of this slab with Cl, CO and an adatom, a finer k-mesh than the energies' moved an energy of adsorption by up to 0.006 eV (0.5%), a wider cell (where the site was the same) by 0.01 eV (1.0%), and more held layers by 0.03 eV (2.5%), where the percentages are of those energies' mean size.", "method": "Plane-wave PAW DFT in our DFT code. rev-vdW-DF2 made the structures and vibrations, from starts that learned potentials proposed, and r²SCAN+rVV10, optB88-vdW and RPBE are single points on those structures. optB88-vdW is close kin to rev-vdW-DF2, so their agreement shows little, and RPBE has no dispersion, so it binds large fragments too weakly. A star marks what is adsorbed. Each fragment is alone in its cell on a clean face, where a film that grows is crowded and rough. Energies are electronic, with no zero-point energy unless they say so. The slab is Nb27Si60, with its lowest 45 atoms held, in a cell of 1.53 nm² by 22.5 Å, with a dipole correction. Its k-mesh is 2×2 shifted for structures and 3×3 shifted for energies, which are extrapolated from a Gaussian smearing of 0.2 eV. Each energy had a search for lower electronic states. rev-vdW-DF2's also tested for a magnet, and the other methods have spin only where it found one. Wavenumbers are with the slab held still, so by the reduced mass the stretch of a bond to one of its atoms is too low, by up to about half where that atom is much the lighter. Reactants and products are each at their lowest found, and apart, from runs that aren't among those timed here. Free molecules and solids were relaxed in rev-vdW-DF2 too, in cells and meshes of their own, and each method has one cutoff for them and the slab. Atoms count as bonded within 1.22 times the sum of their covalent radii plus 0.1 Å, and hollows of different stacking aren't told apart.", "search": "The learned potential PET-MAD began 18 scans and 40 guesses with the bonds half made, and refined the lowest, which it also tried at 24 other places. Another learned potential climbed from 32 copies of the lowest tops. DFT tried 3 of the lowest paths, and a lower one may exist. Moves between sites and conformers are taken to be faster than the step. One calculator jumped between all these structures, which is the likely cause of any warning on its trajectory's energy.", "known_errors": ["Against 15 barriers of small molecules on Ru, Rh, Ir and NiAl, derived from measurements (three are those of functionals that match molecular beams, one of them RPBE), the mean absolute error was 0.41 eV (46% of the mean size) in rev-vdW-DF2, 0.50 (55%) in r²SCAN+rVV10, 0.35 (39%) in optB88-vdW and 0.16 (18%) in RPBE. On average rev-vdW-DF2 put the 7 from the gas 0.56 eV (77%) too low, the 5 splittings on the surface 0.29 eV (31%) too low and the 3 recombinations 0.28 eV (22%) too high. In rev-vdW-DF2, 29 differences between them of over 0.2 eV (0.87 on average) were 58% off, and 86% had the right sign. So rev-vdW-DF2 missed our pass mark (0.2 eV and 25%, with differences under 50% off and 85% right in sign). RPBE met it. Trends between faces are barely tested. No measured case had a halogen, a precursor or a large ligand, or was on Mo or a silicide.", "A random 162 steps were searched again on PET-MAD alone, about three times as hard and from another seed. In rev-vdW-DF2 its top was over 0.1 eV lower (about 14% of a typical barrier) in 24, and that much higher in 11. Only 10 of the lower ones were converged saddles that lead to the products, and those were at most 0.5 eV lower.", "As a test of the program alone, VASP made r²SCAN+rVV10 single points on the same structures for 1099 steps of smaller fragments without spin. Its barriers differed from our DFT code's by a mean 0.004 eV (0.6% of their mean size), and by at most 0.03."], "outcome": "The top is a saddle that was converged on DFT's forces, with a negative curvature along its mode. DFT relaxations from its two sides gave the structures before and after it. Those could stop at 0.05 eV/Å, so either may be a shelf and no true minimum.", "top_above_the_reactants_eV": {"rev-vdW-DF2": 0.91, "r²SCAN+rVV10": 1.01, "optB88-vdW": 0.84, "RPBE": 1.05, "range": "0.21 eV, 22% of their mean size (0.17 eV without RPBE)"}, "top_above_the_free_molecule_eV": {"rev-vdW-DF2": -1.01, "r²SCAN+rVV10": -1.09, "optB88-vdW": -1.03, "RPBE": -0.08, "range": "1.01 eV, 126% of their mean size (0.08 eV without RPBE)", "signs": "agree"}, "reaction_energy_eV": {"rev-vdW-DF2": -1.07, "r²SCAN+rVV10": -1.17, "optB88-vdW": -1.15, "RPBE": -0.92, "range": "0.25 eV, 23% of their mean size (0.10 eV without RPBE)", "signs": "agree"}, "rates": {"about": "By transition-state theory, at kT/h over the highest in free energy of the top and the two sides, with no tunnelling, diffusion or count of equivalent paths. Where two fragments meet, a constant is per site, and is to be multiplied by both coverages. The adsorbate's atoms vibrate harmonically on a rigid slab, with imaginary modes and those under 50 cm⁻¹ raised to that, which understates the entropy of what is loosely bound.", "°C": [200, 300, 400], "forward": {"rev-vdW-DF2_zero_point_change_to_the_top_eV": -0.11, "rev-vdW-DF2_prefactor_over_the_top_at_300_°C_per_s": "1.1e+13", "log10_rate_constant_per_s": {"rev-vdW-DF2": [4.5, 6.0, 7.2], "r²SCAN+rVV10": [3.4, 5.2, 6.4], "optB88-vdW": [5.2, 6.7, 7.7], "RPBE": [3.0, 4.8, 6.1], "range": [2.2, 1.9, 1.6], "range_without_RPBE": [1.8, 1.5, 1.3]}}, "backward": {"rev-vdW-DF2_zero_point_change_to_the_top_eV": -0.01, "rev-vdW-DF2_prefactor_over_the_top_at_300_°C_per_s": "1.2e+13", "log10_rate_constant_per_s": {"rev-vdW-DF2": [-8.0, -4.2, -1.6], "r²SCAN+rVV10": [-10.1, -6.0, -3.1], "optB88-vdW": [-8.0, -4.3, -1.7], "RPBE": [-7.8, -4.2, -1.5], "range": [2.3, 1.8, 1.6], "range_without_RPBE": [2.1, 1.8, 1.5]}}, "from_the_gas": {"about": "Of an ideal gas that is trapped at every collision, and then either leaves or takes this step, on 15 sites a nm².", "collisions_per_site_and_s_at_10_Pa": [15000.0, 14000.0, 13000.0], "log10_chance_per_collision": {"rev-vdW-DF2": [0.0, 0.0, 0.0], "r²SCAN+rVV10": [0.0, 0.0, 0.0], "optB88-vdW": [0.0, 0.0, 0.0], "RPBE": [-3.7, -3.8, -3.8], "range": [3.7, 3.8, 3.8], "range_without_RPBE": [0.0, 0.0, 0.0]}}}, "in_rev-vdW-DF2": {"apart": {"CH2NH*": "C to 1 Si; N to 1 Nb and 1 Si", "CH2*": "C to 1 Nb and 2 Si; H to 1 Nb", "NH*": "N to 2 Nb and 1 Si"}, "along_the_path": {"before": {"eV_against_the_top_on_the_structures_mesh": -0.68, "parting_C1–N4_Å": 1.46, "bonded": "C to 1 Nb and 1 Si; N to 2 Nb"}, "top": {"eV_against_the_top_on_the_structures_mesh": 0.0, "parting_C1–N4_Å": 2.01, "bonded": "C to 1 Nb and 1 Si; N to 2 Nb"}, "after": {"eV_against_the_top_on_the_structures_mesh": -1.69, "parting_C1–N4_Å": 2.85, "bonded": "C to 1 Nb and 1 Si; N to 2 Nb and 1 Si"}}, "at_the_top": {"bonds_to_the_slab_Å": {"C1–Si(s)": [1.89], "C1–Nb(s)": [2.46], "N4–Nb(s)": [2.05, 2.21]}, "own_bonds_Å": {"C1–H2": 1.1, "C1–H3": 1.1, "N4–H5": 1.02}, "bader_charge_e": -1.41, "bader_charges_e": {"C1": -0.8, "H2": 0.05, "H3": 0.07, "N4": -1.12, "H5": 0.38}, "work_function_eV": {"clean": 4.98, "with_it": 4.64}, "d_band_centre_of_the_bonded_atoms_when_clean_eV": 0.6, "largest_move_of_a_slab_atom_Å": 1.36, "wavenumbers_cm-1": "484i 242 281 324 469 497 563 606 842 897 942 1302 2971 3060 3373", "structure_Å": "C1 0.00 0.00 0.83; H2 0.47 -0.61 1.62; H3 -0.80 0.63 1.23; N4 -1.49 -1.14 0.11; H5 -1.70 -1.52 1.03; Nb(s) 0.11 -1.47 -1.14; Si(s) 0.99 1.06 -0.38; Nb(s) -2.86 -0.37 -1.45"}}, "notes": ["No barrier was sought between the gas and its adsorbed state."], "notes_on_the_results": {"doubts": ["NH* moves an atom of the slab by 0.77 Å, so it doesn't simply lie on the face as that was cut.", "The top moves an atom of the slab by 1.36 Å, so it doesn't simply lie on the face as that was cut."]}, "run_times": ["a search for a fragment's poses with the learned potential PET-MAD (92 atoms): 197 s on 16 vCPUs (AMD EPYC).", "a search for a step's saddles with the learned potential PET-MAD (92 atoms): 607 s on 16 vCPUs (Intel Xeon).", "rev-vdW-DF2 search for a saddle and its ends in our DFT code, with the learned potential PET-MAD choosing the steps (92 atoms): 560 s on 16 vCPUs (AMD EPYC).", "rev-vdW-DF2 relaxation of a slab in our DFT code (87 atoms): 33 s on 16 vCPUs (AMD EPYC).", "rev-vdW-DF2 single point on a slab in our DFT code, with a search for lower electronic states, 3 runs (87 to 92 atoms): 16 to 223 s each on 16 vCPUs (AMD EPYC).", "r²SCAN+rVV10 single point on a slab in our DFT code, with a search for lower electronic states, 2 runs (87 to 92 atoms): 126 to 130 s each on 16 vCPUs (AMD EPYC).", "optB88-vdW single point on a slab in our DFT code, with a search for lower electronic states, 2 runs (87 to 92 atoms): 36 to 45 s each on 16 vCPUs (AMD EPYC).", "RPBE single point on a slab in our DFT code, with a search for lower electronic states, 2 runs (87 to 92 atoms): 31 to 34 s each on 16 vCPUs (AMD EPYC).", "searches for saddles and their ends with a learned potential, and not DFT (92 atoms): 27 s on one shared H100.", "rev-vdW-DF2 force constants of an adsorbate by finite differences in our DFT code (92 atoms): 429 s on 16 vCPUs (AMD EPYC)."]}